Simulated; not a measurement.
{"formula": "Ba2PdPt3As4", "space_group": "P-4m2", "property": "optical response and colour of a metal", "method": {"name": "r²SCAN", "program": "dft", "known_error": "In our tests on 21 metals, its reflectance near 633 nm missed the measured one by 4 percentage points in the median, but by 19 to 28 in copper, TiN and AuAl₂, and in an earlier test by 38 in VN."}, "notes": ["The spectrum is that of independent particles, without local fields or spin–orbit coupling. The free electrons' damping isn't calculated, but taken as 0.1 eV. The transitions between bands are smeared by 0.1 eV, and their lifetimes, which would smooth peaks and dips, are left out.", "A reflectance is a flat surface's at normal incidence, and the colour is that of its mirror reflection in daylight. They and ε are means over polarisations. The film is free-standing and has that mean ε, and the sunlight is AM1.5G. The sphere is far smaller than the wavelength, and a value for a range is a mean over photon energy. The dip is the lowest clear local minimum from 390 to 750 nm, and its place is only rough.", "The lowest plasmon is taken as the first energy at which ε₁ rises through zero with an ε₂ under 2, or under 5 if that zero is sharp. The strongest peak of energy loss can lie far higher. Over 8 eV ε₁ often grazes zero, so the plasmon can be many eV wide, and another zero could have counted. Its energy hasn't been tested against measurement."], "structure": {"cell": {"a": 4.576, "c": 10.051}, "sites": [["Ba", "2g", 0, 0.5, 0.2512], ["Pd", "1a", 0, 0, 0], ["Pt", "1b", 0.5, 0.5, 0], ["Pt", "2g", 0, 0.5, 0.6107], ["As", "1c", 0.5, 0.5, 0.5], ["As", "1d", 0, 0, 0.5], ["As", "2g", 0, 0.5, 0.8735]], "relaxed_in": "r²SCAN", "starting_structure": "a calculated one from the Alexandria database"}, "values": {"unscreened_plasma_energy_of_free_electrons_eV": 4.04, "least_unscreened_plasma_energy_over_polarisations_eV": 2.05, "polarisation_of_plasmon_and_onset": "across c", "lowest_plasmon_eV": 12.88, "interband_onset_eV": null, "reflectance_percent": {"450 nm": 31, "550 nm": 42, "633 nm": 53, "650 nm": 55}, "permittivity_at_633_nm": {"ε1": -4.3, "ε2": 9.3}, "dip_in_reflectance": {"wavelength_nm": 480, "reflectance_percent": 29}, "interband_ε2": {"0.5 eV": 40, "0.75 eV": 28, "1 eV": 25, "1.25 eV": 24, "1.5 eV": 17, "2 eV": 8.7, "3 eV": 8.0, "5 eV": 7.4}, "plasmonic_quality_−ε1/ε2_at_633_nm": 0.46, "colour_CIELAB": {"L*": 71, "a*": 8, "b*": 15, "C*": 17}, "sunlight_absorbed_by_an_opaque_piece_percent": 45, "daylight_through_a_10_nm_film_percent": 48, "width_of_hyperbolic_range_eV": 0.0, "absorption_of_a_small_sphere_in_water_um2_per_um3": {"400 to 700 nm": 24, "700 to 1350 nm": 7.2}, "mean_interband_ε2_from_800_to_2500_nm": 26}, "ground_state": {"method": "r²SCAN", "program": "dft", "energy_above_hull_meV_per_atom": 49, "magnetic_order": "none"}, "notes_on_the_results": {"notes": ["The free electrons' plasma energy is 4.04 eV (4.7 across c and 2.1 along c). The plasmon is given for light polarised across c, where the crystal conducts best. That polarisation's ε₁ first rises through zero at 2.36 eV, but with an ε₂ of 8.1 that is too damped to count as a plasmon. The lowest zero that is sharp, or has little loss, is the plasmon at 12.88 eV.", "Up to 8 eV, the mean ε₂ of the transitions between bands has local peaks of 8.7 at 3.2 eV and 8.4 at 5.8 eV. For light polarised across c, the ε₂ of the transitions between bands is already over 1 at 0.3 eV, the lowest energy that is looked at, so no onset is given. A clear window, in which it stays under 1 just above the plasmon, is looked for only where the plasmon lies under 5 eV.", "At 633 nm, by axis, ε is −2.6 + 9.7i across c and −7.7 + 8.6i along c. Depending on the polarisation, it reflects 48% across c and 64% along c, a contrast of 16 points.", "Between 0.5 and 5 eV, a small sphere of it in water absorbs with its most prominent peak at 2.28 eV, where its cross-section for each volume is 32 μm² per μm³ and ε is −1.7 + 4.8i for the polarisation that absorbs most. By 5 eV that cross-section has risen further, to 42. The sphere's plasmon needs ε₁ near −3.5 and a small ε₂.", "From 6.10 eV to 7.80 eV, ε₁ is negative for one polarisation and positive for another, and that is the widest of several such stretches. But to count as hyperbolic it has to be larger in size than ε₂ in both, and no such range is 0.05 eV wide. Within that stretch it comes nearest at 7.53 eV, where ε is −1.3 + 6.0i across c and 1.7 + 7.8i along c."]}, "run_times": {"this_property": ["r²SCAN single point with independent-particle optics (10 atoms, 294 k-points, 147-point k-mesh for the optics, 169 bands, k·p interpolation between the k-points): 1.9 min on 4 vCPUs (AMD EPYC)."]}}